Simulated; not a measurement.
{"formula": "AgSiF5", "space_group": "C2/c", "property": "orbital make-up of the electronic states", "method": {"name": "r²SCAN, with Löwdin's projections of the states", "program": "our DFT code", "known_error": "In our tests on 61 crystals, our DFT code and VASP agreed within 0.05 eV on a centre and 1 point on a share nine times in ten, but another choice of orbitals often changes a share by 10 to 60% of itself, and typically moves a centre by 0.1 eV, or by 0.3 for an early metal's d and 0.7 for a metal's p."}, "notes": ["Our DFT code projects the states on free atoms' orbitals, made orthogonal by Löwdin's method, and our own script averages over energy, so counts and shares are approximate.", "A shell's centre is the mean energy of the middle 80% of its filled states, over all its element's atoms, and its marks are the means around their 10% and 90% points. Its count includes its share of the bonds, so a formally empty shell has one too.", "What a shell has below the lowest energy that is counted, as in the 2s bands of N, O and F, is left out, so its count can be short.", "Energies are from the valence-band top, and states are counted down to −12 eV. A shell may have gaps between its marks, so its centre is a mean and needn't be a level. Weight in a distant band can pull a mark far out, and the centre too.", "The shares of the highest filled and the lowest empty state are means over any states that are degenerate with them. Those within 0.3 eV can differ, since a flatter band nearby can outweigh that state.", "The remaining notes are on the crystal's structure and ground state.", "r²SCAN puts Cu's and Ag's filled d levels too high, so such a compound's gap is typically 1 to 2 eV too narrow, and can close."], "caution": "Some of these results are doubtful; see the notes after them.", "values": {"filled_shells": {"Ag 4d": {"electrons_per_atom": 10.0, "centre_eV": -0.35, "lower_mark_eV": -1.3, "upper_mark_eV": -0.1}, "Si 3p": {"electrons_per_atom": 0.6, "centre_eV": -6.93, "lower_mark_eV": -9.2, "upper_mark_eV": -4.7}, "F 2p": {"electrons_per_atom": 5.6, "centre_eV": -4.61, "lower_mark_eV": -7.3, "upper_mark_eV": -2.9}}, "shares_within_0.3_eV_of_the_valence_band_top_percent": {"Ag 4d": 90, "F 2p": 9, "the rest": 1}, "shares_within_0.3_eV_of_the_conduction_band_bottom_percent": {"F 2p": 3, "Si 3p": 1, "the rest": 97}, "shares_of_the_highest_filled_state_percent": {"Ag 4d": 86, "F 2p": 14}, "shares_of_the_lowest_empty_state_percent": {"F 2p": 1, "the rest": 99}}, "structure": {"cell": {"a": 8.318, "b": 9.614, "c": 6.024, "beta": 126.26}, "sites": [["Ag", "4e", 0, 0.1259, 0.25], ["Si", "4c", 0.25, 0.25, 0], ["F", "4e", 0, 0.6926, 0.25], ["F", "8f", 0.1702, 0.095, 0.0164], ["F", "8f", 0.236, 0.3051, 0.2495]], "relaxed_in": "r²SCAN", "starting_structure": "a calculated one from the Alexandria database"}, "ground_state": {"method": "r²SCAN", "program": "our DFT code", "energy_above_hull_meV_per_atom": 20, "magnetic_order": "none"}, "notes_on_the_results": {"notes": ["The rest of the states lies in shells that aren't named, such as most elements' outer s, or in no orbital, as between the atoms. At the conduction-band bottom it is so large that the named shells are a poor description. Most metals' empty p shells aren't projected on, so their neighbours' counts and shares take in part of that weight."]}, "run_times": {"this_property": ["Our DFT code, r²SCAN single point with density of states (14 atoms, 5×5×5 k-mesh, 1,200-point k-mesh for the density of states): 21 s on 16 vCPUs (AMD EPYC)."]}}